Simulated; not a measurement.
{"formula": "CaFeSi2O6", "space_group": "C2/c", "property": "relaxed structure and ground state", "method": {"name": "HSEsol", "program": "dft", "in_general": "The crystal is relaxed with density functional theory in a plane-wave PAW code, using HSEsol, a hybrid of PBEsol with a quarter of exact exchange at short range, with spin. DFT starts from a learned potential's guess (PET-MAD or PET-OMat) where that lies near the starting structure, and from the starting structure too where the guess goes far. A few collinear magnetic orders are tried wherever a moment survives, and the relaxation keeps the starting symmetry unless such an order lowers it. All this is at 0 K, for perfectly ordered crystals, without zero-point energy, spin–orbit coupling, a Hubbard U or long-range dispersion forces. Here r²SCAN relaxes each crystal first and searches its magnetic orders. HSEsol then relaxes it again on a coarser k-mesh, and its energy is corrected to the usual mesh by the change that r²SCAN shows between the two. In HSE06, where we tested it, that leaves an error of about 2 meV per atom in an insulator, and up to 20 in a metal. Where both functionals give a crystal no moments and a gap of over 0.15 eV, and r²SCAN shows that the coarser mesh displaces its structure, that is corrected in the same way.", "caveats": ["HSEsol keeps HSE06's screening length, which HSE06's authors chose partly by its agreement with 13 solids' measured band gaps, and this crystal may have been among them."]}, "values": {"volume_Å3_per_atom": 11.04, "density_g_per_cm3": 3.73, "formation_energy_eV_per_atom": -2.833, "band_gap_eV": 3.32, "least_direct_gap_eV": 3.49, "magnetic_order": "ferromagnetic", "net_spin_moment_μB_per_formula_unit": 4.0, "largest_atomic_spin_moment_μB": 3.46}, "structure": {"cell": {"a": 9.783, "b": 8.947, "c": 5.219, "beta": 104.8}, "sites": [["Ca", "4e", 0, 0.2005, 0.25], ["Fe", "4e", 0, 0.5906, 0.25], ["Si", "8f", 0.2119, 0.0931, 0.7666], ["O", "8f", 0.1192, 0.4087, 0.1529], ["O", "8f", 0.1358, 0.2475, 0.6756], ["O", "8f", 0.1495, 0.0195, 0.006]], "relaxed_in": "HSEsol", "starting_structure": "a measured one from the Crystallography Open Database", "before_relaxation": {"space_group": "C2/c", "cell": {"a": 9.845, "b": 9.029, "c": 5.245, "beta": 104.78}, "sites": [["Ca", "4e", 0, 0.1997, 0.25], ["Fe", "4e", 0, 0.5925, 0.25], ["Si", "8f", 0.2122, 0.0924, 0.7675], ["O", "8f", 0.1196, 0.4099, 0.1523], ["O", "8f", 0.1372, 0.2464, 0.6768], ["O", "8f", 0.1499, 0.0197, 0.0074]]}}, "measured": ["Measured at 298 K: a = 9.845 Å, b = 9.029 Å, c = 5.245 Å and β = 104.78° (Redhammer, American Mineralogist, 2006; COD 9010072). The relaxed volume is 2.0% smaller. In the measured cell, the relaxed fractional coordinates put every atom within 0.02 Å of its measured place."], "notes_on_the_results": {"notes": ["Relaxed CaFeSi₂O₆: space group C2/c, 20 atoms in the primitive cell, 11.04 Å³ per atom, 3.73 g/cm³", "Neighbours: Ca has 8 O (4 at 2.32, 2 at 2.61 and 2 at 2.71 Å). Fe has 6 O (2 at 2.07, 2 at 2.13 and 2 at 2.14 Å) [FeO₆ octahedron, angles 81 to 94°]. Si has 4 O at 1.58 to 1.68 Å [SiO₄ tetrahedron, angles 104 to 118°]. O1 has 1 Si at 1.60 Å, 2 Fe at 2.13 and 2.14 Å and 1 Ca at 2.32 Å. O2 has 1 Si at 1.58 Å, 1 Fe at 2.07 Å (Si–O–Fe 146°) and 1 Ca at 2.32 Å. O3 has 2 Si at 1.66 and 1.68 Å (136° apart) and 2 Ca at 2.61 and 2.71 Å. The shortest Fe–Fe distance is 3.07 Å, Si–Si 3.10 Å, Ca–Si 3.10 Å, Ca–Fe 3.21 Å and Fe–Si 3.27 Å.", "Formation energy: −2.833 eV per atom, from fcc Ca (space group Fm-3m), ferromagnetic bcc Fe (space group Im-3m), Si (space group Fd-3m) and O₂ molecules.", "Magnetism: ferromagnetic, with a net moment of 4.00 μB per formula unit (μ₀M = 0.422 T). The moments within atomic spheres, whose radii are about 0.4 of each atom's shortest bond and so grow with it, are Fe 3.46, O1 0.05, O2 0.03 μB. r²SCAN searched the magnetic orders from 11 collinear starts, and its best with opposed spins was then relaxed in HSEsol too. In HSEsol that lies 4.1 meV per Fe above parallel spins. r²SCAN favours opposed spins, so an order that wasn't run in HSEsol may lie lower than either. So that difference isn't given as the energy between orders. In r²SCAN itself, the best order with opposed spins lies 87 meV per Fe below parallel spins. The parallel state has little or no gap there.", "r²SCAN had relaxed the crystal to 11.23 Å³ per atom.", "Band gap (HSEsol): 3.32 eV, from the top of the valence bands at Γ in the minority spin to the bottom of the conduction bands at Γ in the other. The least direct gap within one spin is 3.49 eV, at Γ. On this structure r²SCAN's gap is 0.16 eV, and direct, at the zone-boundary point k = (1, 0, 0). Here k is in the reciprocal axes of the conventional cell."]}, "run_times": {"this_calculation": ["r²SCAN single point, 5 runs (20 atoms): from 9 s (60 k-points, light settings) to 61 s (60 k-points, spin-polarised, light settings) on 4 vCPUs (Intel Xeon), summing to 2.9 min.", "r²SCAN single point, 16 runs (spin-polarised): from 14 s (20 atoms, 64 k-points, light settings) to 71 s (40 atoms, 96 k-points) on 16 vCPUs, summing to 7.8 min.", "r²SCAN relaxation, 2 runs (spin-polarised): 83 s (20 atoms, 90 k-points, 9 steps) and 2.9 min (40 atoms, 24 k-points, 11 steps) on 16 vCPUs (AMD EPYC).", "HSEsol single point, 4 runs (spin-polarised): from 2.2 min (20 atoms, 32 k-points) to 31 min (40 atoms, 16 k-points) on 16 vCPUs (AMD EPYC), summing to 63 min.", "PBEsol+U single point, 5 runs (spin-polarised): from 6 s (20 atoms, 12 k-points) to 34 s (40 atoms, 8 k-points) on 4 vCPUs (AMD EPYC), summing to 94 s.", "PBEsol+U search for the lowest filling of the orbitals, 2 runs (spin-polarised, light settings): 30 s (20 atoms, 12 k-points) and 5.7 min (40 atoms, 8 k-points) on 4 vCPUs (AMD EPYC).", "HSEsol relaxation, 2 runs (spin-polarised): 17 min (20 atoms, 32 k-points, 10 steps) and 88 min (40 atoms, 16 k-points, 6 steps) on 16 vCPUs (AMD EPYC).", "r²SCAN single point with band energies, 2 runs (20 atoms, 180 k-points, spin-polarised): 20 s (bands at 13 k-points) and 34 s (bands at 186 k-points) on 16 vCPUs (AMD EPYC).", "HSEsol single point with band energies (20 atoms, 36 k-points, bands at 2 k-points, spin-polarised): 3.7 min on 16 vCPUs (Intel Xeon).", "Together these used 50 vCPU-hours."]}}